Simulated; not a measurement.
{"formula": "SrCa3Mg4Si8O24", "space_group": "P2", "property": "electric field gradients and quadrupole couplings", "method": {"name": "r²SCAN", "program": "dft", "known_error": "In our tests on 74 crystals, 83 quadrupole couplings of various elements lay typically 10% from the measured ones, and within 25% four times in five, though small ones can be far off."}, "notes": ["The gradients are for atoms at rest. Vzz is the tensor's principal value of largest size. A coupling is the size of eQVzz/h, for the isotope's tabulated quadrupole moment Q (Stone, IAEA, INDC(NDS)-0833, 2021). A site's number counts its element's sites in the structure's order.", "The remaining notes are on the crystal's structure and ground state.", "The gap in r²SCAN is typically 20 to 30% too narrow, by our tests."], "caution": "Some of these results are doubtful; see the notes after them.", "values": {"sites": {"Sr": {"Vzz_1e21_V_per_m2": 9.52, "asymmetry": 0.37, "isotope": "87Sr", "quadrupole_coupling_size_MHz": 70.2, "highest_NQR_line_MHz": 11.6}, "Ca1": {"Vzz_1e21_V_per_m2": 4.14, "asymmetry": 0.63, "isotope": "43Ca", "quadrupole_coupling_size_MHz": 4.09, "highest_NQR_line_MHz": 0.839}, "Ca2": {"Vzz_1e21_V_per_m2": 3.83, "asymmetry": 0.67, "isotope": "43Ca", "quadrupole_coupling_size_MHz": 3.77, "highest_NQR_line_MHz": 0.771}, "Ca3": {"Vzz_1e21_V_per_m2": 4.26, "asymmetry": 0.64, "isotope": "43Ca", "quadrupole_coupling_size_MHz": 4.2, "highest_NQR_line_MHz": 0.862}, "Mg1": {"Vzz_1e21_V_per_m2": 0.33, "asymmetry": 0.07, "Vzz_axis": "at 66° to its shortest bond (to O)", "isotope": "25Mg", "quadrupole_coupling_size_MHz": 1.59, "highest_NQR_line_MHz": 0.476}, "Mg2": {"Vzz_1e21_V_per_m2": 0.44, "asymmetry": 0.89, "Vzz_axis": "at 45° to its shortest bond (to O)", "isotope": "25Mg", "quadrupole_coupling_size_MHz": 2.11, "highest_NQR_line_MHz": 0.569}, "Mg3": {"Vzz_1e21_V_per_m2": 0.62, "asymmetry": 0.8, "Vzz_axis": "at 70° to its shortest bond (to O)", "isotope": "25Mg", "quadrupole_coupling_size_MHz": 3.0, "highest_NQR_line_MHz": 0.82}, "Mg4": {"Vzz_1e21_V_per_m2": -0.88, "asymmetry": 0.55, "Vzz_axis": "towards a neighbouring O", "isotope": "25Mg", "quadrupole_coupling_size_MHz": 4.24, "highest_NQR_line_MHz": 1.21}, "Si1": {"Vzz_1e21_V_per_m2": -5.09, "asymmetry": 0.42}, "Si2": {"Vzz_1e21_V_per_m2": -4.74, "asymmetry": 0.5}, "Si3": {"Vzz_1e21_V_per_m2": -4.85, "asymmetry": 0.47}, "Si4": {"Vzz_1e21_V_per_m2": -4.72, "asymmetry": 0.55}, "O1": {"Vzz_1e21_V_per_m2": 7.91, "asymmetry": 0.2, "isotope": "17O", "quadrupole_coupling_size_MHz": 4.9, "highest_NQR_line_MHz": 1.46}, "O2": {"Vzz_1e21_V_per_m2": 8.24, "asymmetry": 0.27, "isotope": "17O", "quadrupole_coupling_size_MHz": 5.1, "highest_NQR_line_MHz": 1.51}, "O3": {"Vzz_1e21_V_per_m2": 4.98, "asymmetry": 0.08, "isotope": "17O", "quadrupole_coupling_size_MHz": 3.09, "highest_NQR_line_MHz": 0.924}, "O4": {"Vzz_1e21_V_per_m2": 5.0, "asymmetry": 0.02, "isotope": "17O", "quadrupole_coupling_size_MHz": 3.09, "highest_NQR_line_MHz": 0.928}, "O5": {"Vzz_1e21_V_per_m2": 4.75, "asymmetry": 0.17, "isotope": "17O", "quadrupole_coupling_size_MHz": 2.94, "highest_NQR_line_MHz": 0.878}, "O6": {"Vzz_1e21_V_per_m2": 5.33, "asymmetry": 0.18, "isotope": "17O", "quadrupole_coupling_size_MHz": 3.3, "highest_NQR_line_MHz": 0.984}, "O7": {"Vzz_1e21_V_per_m2": 5.02, "asymmetry": 0.26, "isotope": "17O", "quadrupole_coupling_size_MHz": 3.1, "highest_NQR_line_MHz": 0.919}, "O8": {"Vzz_1e21_V_per_m2": 4.8, "asymmetry": 0.28, "isotope": "17O", "quadrupole_coupling_size_MHz": 2.97, "highest_NQR_line_MHz": 0.878}, "O9": {"Vzz_1e21_V_per_m2": 5.05, "asymmetry": 0.11, "isotope": "17O", "quadrupole_coupling_size_MHz": 3.12, "highest_NQR_line_MHz": 0.935}, "O10": {"Vzz_1e21_V_per_m2": 5.26, "asymmetry": 0.11, "isotope": "17O", "quadrupole_coupling_size_MHz": 3.26, "highest_NQR_line_MHz": 0.975}, "O11": {"Vzz_1e21_V_per_m2": 7.85, "asymmetry": 0.21, "isotope": "17O", "quadrupole_coupling_size_MHz": 4.86, "highest_NQR_line_MHz": 1.44}, "O12": {"Vzz_1e21_V_per_m2": 7.9, "asymmetry": 0.21, "isotope": "17O", "quadrupole_coupling_size_MHz": 4.89, "highest_NQR_line_MHz": 1.45}}}, "structure": {"cell": {"a": 5.265, "b": 8.983, "c": 9.769, "beta": 105.57}, "sites": [["Sr", "1a", 0, -0.0009, 0], ["Ca", "1b", 0, 0.8931, 0.5], ["Ca", "1c", 0.5, 0.394, 0], ["Ca", "1d", 0.5, 0.4945, 0.5], ["Mg", "1a", 0, 0.6006, 0], ["Mg", "1b", 0, 0.2866, 0.5], ["Mg", "1c", 0.5, 0.7825, 0], ["Mg", "1d", 0.5, 0.1018, 0.5], ["Si", "2e", 0.1897, 0.2897, 0.2155], ["Si", "2e", 0.1937, 0.6002, 0.7127], ["Si", "2e", 0.3074, 0.7846, 0.2869], ["Si", "2e", 0.3125, 0.1022, 0.7829], ["O", "2e", 0.1046, 0.6758, 0.3514], ["O", "2e", 0.11, 0.2138, 0.8456], ["O", "2e", 0.2038, 0.4436, 0.1379], ["O", "2e", 0.208, 0.4444, 0.6378], ["O", "2e", 0.2248, 0.1072, 0.6128], ["O", "2e", 0.2258, 0.7731, 0.117], ["O", "2e", 0.2771, 0.6059, 0.8831], ["O", "2e", 0.2761, 0.2829, 0.3856], ["O", "2e", 0.2911, 0.942, 0.3597], ["O", "2e", 0.309, 0.945, 0.8569], ["O", "2e", 0.3942, 0.7102, 0.6477], ["O", "2e", 0.3925, 0.1804, 0.1523]], "relaxed_in": "r²SCAN", "starting_structure": "a calculated one from the Materials Project"}, "ground_state": {"method": "r²SCAN", "program": "dft", "energy_above_hull_meV_per_atom": 2, "magnetic_order": "none"}, "notes_on_the_results": {"notes": ["Where the asymmetry is near 1, Vzz's sign and axis say little."]}, "run_times": {"this_property": ["r²SCAN single point with electric field gradients (40 atoms, 84 k-points): 23 s on 16 vCPUs (AMD EPYC)."]}}